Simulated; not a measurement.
{"formula": "Na2Th(PO4)2", "space_group": "C2/c", "property": "band gap", "method": {"name": "HSE06, without phonons or spin–orbit coupling, but for the values that name the coupling", "program": "dft"}, "notes": ["The change that spin–orbit coupling makes to the gap is from HSE06 made self-consistent with it.", "HSE06's band edges weren't searched for again with the coupling, so its gap with that may really be narrower."], "caution": "The crystal's structure or ground state is in some doubt; see the notes after the results.", "values": {"band_gap_eV": 6.9, "gap_type": "direct", "valence_top_at": "Γ", "conduction_bottom_at": "Γ", "least_direct_gap_eV": 6.9, "band_gap_with_spin_orbit_eV": 6.91, "least_direct_gap_with_spin_orbit_eV": 6.91}, "structure": {"cell": {"a": 7.038, "b": 21.792, "c": 9.084, "beta": 111.24}, "sites": [["Na", "8f", 0.1072, 0.1891, 0.458], ["Na", "8f", 0.1262, 0.4372, 0.4954], ["Th", "4e", 0, 0.7029, 0.25], ["Th", "4e", 0, 0.9271, 0.25], ["P", "8f", 0.1798, 0.3106, 0.1495], ["P", "8f", 0.186, 0.0658, 0.1247], ["O", "8f", 0.0238, 0.3109, 0.4915], ["O", "8f", 0.035, 0.0809, 0.482], ["O", "8f", 0.1425, 0.1945, 0.9137], ["O", "8f", 0.1986, 0.2527, 0.2523], ["O", "8f", 0.2015, 0.0106, 0.233], ["O", "8f", 0.2088, 0.3687, 0.2491], ["O", "8f", 0.2219, 0.3785, 0.768], ["O", "8f", 0.2044, 0.4474, -0.0089]], "relaxed_in": "r²SCAN", "starting_structure": "a measured one from the Crystallography Open Database"}, "ground_state": {"method": "r²SCAN", "program": "dft", "energy_above_hull_meV_per_atom": 0, "band_gap_eV": 5.62, "band_gap_with_spin_orbit_eV": 5.51, "magnetic_order": "none"}, "notes_on_the_results": {"notes": ["The remaining notes are on the crystal's structure and ground state.", "The ground state's band edges weren't searched for again with spin–orbit coupling, so its gap with that may be too wide."], "on_the_method": {"known_error": "In our tests on 19 crystals other than halides to which it gave over 6 eV, HSE06 missed the measured gap, mostly an edge of absorption, by 0.65 eV on average, and was usually too narrow."}}, "run_times": {"this_property": ["HSE06 single point with band energies, 2 runs (52 atoms, 10 k-points): 26 s (bands at 1 k-point) and 36 s (bands at 6 k-points) on 32 vCPUs (AMD EPYC).", "HSE06+SOC single point with band energies (52 atoms, 10 k-points, bands at 1 k-point): 3.0 min on 32 vCPUs (Intel Xeon).", "Together these used 2.1 vCPU-hours."]}}